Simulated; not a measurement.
{"formula": "CdZn3O4", "space_group": "P3m1", "property": "pair of antisites", "of": {"defect": "Cd and Zn on each other's sites", "charge": 0}, "method": {"name": "r²SCAN supercell, relaxed in a fixed cell", "program": "dft", "known_error": "It wasn't checked against measurement; in our tests larger cells changed it by up to 0.52 eV, and may change it by more where the two atoms aren't neighbours or leave their sites."}, "notes": ["Two nearby atoms of unlike elements, from among Cd and Zn, were exchanged in a supercell of 96 atoms that repeats every 10.9 Å, and all atoms were relaxed in the fixed cell.", "Only the neutral defect was calculated, though in a crystal with a gap a charged one may cost less.", "An element's sites are numbered in the order in which the structure lists them.", "The remaining notes are on the crystal's structure and ground state.", "The gap of an oxide of Zn, Cd, In or tetravalent Sn in r²SCAN is often half the real one."], "caution": "The crystal's structure or ground state is in some doubt; see the notes after the results.", "values": {"energy_to_exchange_two_nearby_atoms_eV": -0.38}, "structure": {"cell": {"a": 3.299, "c": 10.877}, "sites": [["Cd", "1a", 0, 0, 0], ["Zn", "1a", 0, 0, 0.4951], ["Zn", "1b", "1/3", "2/3", 0.2587], ["Zn", "1b", "1/3", "2/3", 0.7311], ["O", "1a", 0, 0, 0.2029], ["O", "1a", 0, 0, 0.6755], ["O", "1b", "1/3", "2/3", 0.4393], ["O", "1b", "1/3", "2/3", 0.9098]], "relaxed_in": "r²SCAN", "starting_structure": "a calculated one from the Materials Project"}, "ground_state": {"method": "r²SCAN", "program": "dft", "energy_above_hull_meV_per_atom": 56, "magnetic_order": "none"}, "notes_on_the_results": {"notes": ["The cheapest pair is Cd–Zn2 (3.40 Å), whose exchange takes −0.38 eV. Since that is below zero, the crystal is lower with some atoms exchanged than in this order.", "The mean distance to the atoms that were nearest to each site goes from 2.16 to 1.96 Å with Zn on Cd's site (4 O) and from 1.99 to 2.19 Å with Cd on Zn2's site (4 O). The distances that shorten by 0.4 Å or more, to under 3.6 Å, are 2 O–O from 3.71 to 3.28 Å.", "The crystal's gap in r²SCAN is 0.59 eV, and the swap leaves no level deep in it, and no free electrons or holes.", "A learned potential (PET-OMat) gave DFT its first guesses, and found no other low minimum by pushing the atoms around this pair, leaving aside any in which it goes back. Also relaxed: Cd–Zn3 (3.49 Å), at the same energy; Cd–Zn1 (5.38 Å), 0.16 eV higher; another Cd–Zn1 (5.38 Å), 0.16 eV higher.", "The remaining notes are on the crystal's structure and ground state.", "Another structure of this formula, one from Alexandria in space group Pmn2_1, lies 31 meV per atom below the crystal."]}, "run_times": {"this_property": ["The learned potential PET-OMat, relaxations of a supercell with an antisite pair (96 atoms, 4 defect positions): 42 s on 16 vCPUs (AMD EPYC).", "r²SCAN relaxation in a fixed cell, 4 runs (96 atoms, 12 k-points): from 32 s (4 steps) to 60 s (5 steps) on 16 vCPUs (AMD EPYC), summing to 3.0 min.", "r²SCAN single point, 8 runs (96 atoms): from 51 s (12 k-points, spin-polarised) to 2.5 min (4×4×4 k-mesh) on 16 vCPUs, summing to 11 min.", "r²SCAN single point, 2 runs (8 atoms): 6 s (144 k-points) and 22 s (768 k-points) on 4 vCPUs (Intel Xeon Platinum 8488C).", "Together these used 4.0 vCPU-hours.", "Its runs, timed or not, include those on the perfect crystal."]}}